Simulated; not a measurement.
{"formula": "Sr2AgAu4Ga3", "space_group": "P-4m2", "property": "orbital make-up of the electronic states", "method": {"name": "r²SCAN, with Löwdin's projections of the states", "program": "our DFT code", "known_error": "In our tests on 61 crystals, our DFT code and VASP agreed within 0.05 eV on a centre and 1 point on a share nine times in ten, but another choice of orbitals often changes a share by 10 to 60% of itself, and typically moves a centre by 0.1 eV, or by 0.3 for an early metal's d and 0.7 for a metal's p."}, "notes": ["Our DFT code projects the states on free atoms' orbitals, made orthogonal by Löwdin's method, and our own script averages over energy, so counts and shares are approximate.", "A shell's centre is the mean energy of the middle 80% of its filled states, over all its element's atoms, and its marks are the means around their 10% and 90% points. Its count includes its share of the bonds, so a formally empty shell has one too.", "Energies are from the Fermi level, and states are counted down to −12 eV, or −17 for Ga 4s and Ga 4p. A shell may have gaps between its marks, so its centre is a mean and needn't be a level. Weight in a distant band can pull a mark far out, and the centre too.", "Densities of states are of both spins, and are converged to about 5%, except beside narrow peaks and in dips. Those at the Fermi level are averaged over about 0.1 eV, so beside a steep edge they take in its tail.", "The rest of the states lies in shells that aren't named, such as most elements' outer s, or in no orbital, as between the atoms. Most metals' empty p shells aren't projected on, so their neighbours' counts and shares take in part of that weight.", "The empty d shell of Sr is projected on for the shares, and not for the counts.", "The d shell of Sr is wide enough to take in part of the neighbours' states, so its weight at the Fermi level can be too high.", "These states are calculated without spin–orbit coupling, which would split Au 5d."], "structure": {"cell": {"a": 4.504, "c": 10.763}, "sites": [["Sr", "2g", 0, 0.5, 0.2513], ["Ag", "1a", 0, 0, 0], ["Au", "1c", 0.5, 0.5, 0.5], ["Au", "1d", 0, 0, 0.5], ["Au", "2g", 0, 0.5, 0.8576], ["Ga", "1b", 0.5, 0.5, 0], ["Ga", "2g", 0, 0.5, 0.6216]], "relaxed_in": "r²SCAN", "starting_structure": "a calculated one from the Alexandria database"}, "values": {"filled_shells": {"Ag 4d": {"electrons_per_atom": 9.9, "centre_eV": -4.8, "lower_mark_eV": -5.9, "upper_mark_eV": -3.4}, "Au 5d": {"electrons_per_atom": 9.7, "centre_eV": -4.96, "lower_mark_eV": -6.1, "upper_mark_eV": -3.6}, "Ga 4s": {"electrons_per_atom": 1.5, "centre_eV": -6.33, "lower_mark_eV": -8.7, "upper_mark_eV": -1.4}, "Ga 4p": {"electrons_per_atom": 2.6, "centre_eV": -2.97, "lower_mark_eV": -6.1, "upper_mark_eV": -0.3}}, "states_at_the_fermi_level_per_eV_per_atom": 0.4, "mean_states_per_eV_per_atom_in_ranges_from_the_fermi_level": {"−1.5 to 0 eV": 0.37, "−0.3 to 0 eV": 0.39, "0 to 0.3 eV": 0.44, "0 to 1.5 eV": 0.4}, "shares_at_the_fermi_level_percent": {"Ga 4p": 48, "Sr 4d": 21, "Au 5d": 9, "Ga 4s": 5, "Ag 4d": 1, "the rest": 16}, "states_at_the_fermi_level_per_eV_per_atom_of_its_element": {"Sr 4d": 0.42, "Ag 4d": 0.046, "Au 5d": 0.095, "Ga 4s": 0.064, "Ga 4p": 0.64}}, "ground_state": {"method": "r²SCAN", "program": "our DFT code", "energy_above_hull_meV_per_atom": 23, "magnetic_order": "none"}, "notes_on_the_results": {"notes": ["Within 1.5 eV of the Fermi level the density of states, per eV and atom and averaged over about 0.1 eV, is highest (0.45) at +0.25 eV. Within 1.5 eV of the Fermi level it is lowest (0.26) at the lower end of that range."]}, "run_times": {"this_property": ["Our DFT code, r²SCAN single point with density of states, 2 runs (10 atoms, 256 k-points, 1,350-point k-mesh for the density of states): 40 to 44 s each on 16 vCPUs (AMD EPYC).", "Of these, the runs added for the analysis of the shells (methods run: r²SCAN) used 12 vCPU-minutes.", "Of these, the runs added for the analysis of the Fermi level (methods run: r²SCAN) used 11 vCPU-minutes.", "A calculation may also rest on runs that weren't added for it."]}}